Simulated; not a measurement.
{"formula": "ZnFe2O4", "space_group": "Fd-3m", "property": "relaxed structure and ground state", "method": {"name": "rev-vdW-DF2", "program": "VASP 6.6.1", "in_general": "The crystal is relaxed with density functional theory in VASP, a plane-wave PAW code, using rev-vdW-DF2, a nonlocal van der Waals functional, with spin. DFT starts from a learned potential's guess (PET-MAD or PET-OMat) where that lies near the starting structure, and from the starting structure too where the guess goes far. A few collinear magnetic orders are tried wherever a moment survives, and the relaxation keeps the starting symmetry unless such an order lowers it. All this is at 0 K, for perfectly ordered crystals, without zero-point energy, spin–orbit coupling or a Hubbard U. VASP gives the energies, forces and stresses, and our own optimiser moves the atoms and the cell, with the stress corrected for the finite cutoff.", "caveats": ["This functional's exchange is a GGA's, which makes a magnetic insulator's gap far too narrow, or closes it. In our test rev-vdW-DF2 gave NiCl₂ 1.0 eV, where HSE06 gave 4.2.", "The ground state's runs didn't search the filling of the open d or f shell, so a state of lower energy, perhaps with a gap, may have been missed."]}, "notes": ["This functional's exchange is a GGA's, which makes a magnetic insulator's gap far too narrow, or closes it. In our test rev-vdW-DF2 gave NiCl₂ 1.0 eV, where HSE06 gave 4.2."], "values": {"volume_Å3_per_atom": 9.59, "density_g_per_cm3": 5.96, "formation_energy_eV_per_atom": -1.44, "band_gap_eV": 0.0, "magnetic_order": "ferromagnetic", "net_spin_moment_μB_per_formula_unit": 2.0, "largest_atomic_spin_moment_μB": 0.9}, "structure": {"origin_choice": 2, "cell": {"a": 8.129}, "sites": [["Zn", "8a", 0.125, 0.125, 0.125], ["Fe", "16d", 0.5, 0.5, 0.5], ["O", "32e", 0.2632, 0.2632, 0.2632]], "relaxed_in": "rev-vdW-DF2", "starting_structure": "a measured one from the Crystallography Open Database", "before_relaxation": {"space_group": "Fd-3m", "origin_choice": 2, "cell": {"a": 8.441}, "sites": [["Zn", "8a", 0.125, 0.125, 0.125], ["Fe", "16d", 0.5, 0.5, 0.5], ["O", "32e", 0.2605, 0.2605, 0.2605]]}}, "measured": ["Measured at an unlisted temperature: a = 8.441 Å (Levy et al., Physics and Chemistry of Minerals, 2000; COD 9006893). The relaxed volume is 10.7% smaller. In the measured cell, the relaxed fractional coordinates put every atom within 0.04 Å of its measured place."], "notes_on_the_results": {"notes": ["Relaxed ZnFe₂O₄: space group Fd-3m, 14 atoms in the primitive cell, 9.59 Å³ per atom, 5.96 g/cm³", "Neighbours: Zn has 4 O at 1.95 Å [ZnO₄ tetrahedron]. Fe has 6 O at 1.93 Å [FeO₆ octahedron, angles 83 to 97°]. O has 3 Fe at 1.93 Å and 1 Zn at 1.95 Å. The shortest Fe–Fe distance is 2.87 Å, Zn–Fe 3.37 Å and Zn–Zn 3.52 Å.", "Formation energy: −1.440 eV per atom, from hcp Zn (space group P6_3/mmc), ferromagnetic bcc Fe (space group Im-3m) and O₂ molecules.", "Magnetism: ferromagnetic, with a net moment of 2.00 μB per formula unit (μ₀M = 0.347 T). The moments within atomic spheres, whose radii are about 0.4 of each atom's shortest bond and so grow with it, are Fe 0.90 μB.", "This is the lowest state found from 18 collinear starts. On one structure close to the final one, rougher runs with fewer k-points give the states these energies in meV per Fe, by the share of Fe–Fe pairs that are opposed: parallel, 0; 1/3 at 2.87 Å and 2/3 at 4.98 Å, +29; 2/3 at 2.87 Å and 2/3 at 4.98 Å, +51; 2/3 at 2.87 Å and 1/3 at 4.98 Å, +59. With each relaxed and with the full k-points, the best other state lies 17.2 meV per Fe higher.", "The Fe ions lie on a symmetry axis with their d level partly filled. Uniform strains that split it led to no clearly lower state, but no run started from a Jahn–Teller distortion that alternates from ion to ion. So rev-vdW-DF2 could have missed a gap that needs such a distortion, or an order of the orbitals or charges.", "Band gap (rev-vdW-DF2): none, or under 0.05 eV, as the valence and conduction bands touch or nearly do. The density of states at the Fermi level, averaged over about 0.1 eV, is 0.86 per eV per atom. Its spin polarisation is 100%, in favour of the minority spin. It is a half-metal: the majority spin has a gap of 1.02 eV, with the Fermi level 0.70 eV above the gap's lower edge."]}, "run_times": {"this_calculation": ["VASP, rev-vdW-DF2 single point, 22 runs (14 atoms): from 36 s (3×3×3 k-mesh, spin-polarised, light settings) to 22 min (128 k-points, spin-polarised, light settings) on 16 vCPUs, summing to 69 min.", "VASP, rev-vdW-DF2 single point, 8 runs (28 atoms, spin-polarised): from 2.9 min (54 k-points, light settings) to 32 min (64 k-points, light settings) on 32 vCPUs, summing to 1.7 h.", "The learned potential PET-OMat, finite-difference Hessian to precondition DFT's relaxation, 8 runs: from 9 s (14 atoms) to 15 s (28 atoms) on 4 vCPUs (AMD EPYC), summing to 89 s.", "VASP, rev-vdW-DF2 relaxation, 5 runs (14 atoms): from 3.0 min (5×5×5 k-mesh, spin-polarised, 3 steps) to 37 min (5×5×5 k-mesh, spin-polarised, 11 steps) on 16 vCPUs (AMD EPYC), summing to 84 min.", "VASP, rev-vdW-DF2 relaxation, 3 runs (28 atoms, spin-polarised): from 11 min (36 k-points, 4 steps) to 26 min (72 k-points, 6 steps) on 32 vCPUs, summing to 61 min.", "VASP, rev-vdW-DF2 single point with band energies (14 atoms, 7×7×7 k-mesh, bands at 130 k-points, spin-polarised): 11 min on 16 vCPUs (AMD EPYC).", "Together these used 130 vCPU-hours."]}}